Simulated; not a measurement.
{"formula": "SrLa3Co2Ti2O12", "space_group": "C222", "property": "lattice thermal conductivity", "of": {"temperature_K": 300}, "method": {"name": "harmonic phonons by finite displacements in r²SCAN+U", "program": "Our DFT code for the forces and phonopy 4.13 for the interpolation, with our own scripts for the force constants and sums", "known_error": "In our tests of r²SCAN, 11 of 136 crystals with a measured structure had an imaginary mode, and in 7 crystals whose lowest mode was at 20i to 73i cm⁻¹, VASP's lay within 9 cm⁻¹ of it."}, "notes": ["The electrons are smeared by 0.15 eV, which weakens any anomaly that comes from the Fermi surface.", "r²SCAN can invent an imaginary mode in a magnetic metal: in our test it gave a stable ferromagnet (hcp Co) a large one, in two programs.", "The k-points can move a metal's low modes far: in our tests a denser mesh raised one by half in one metal, and made a large imaginary one real in another.", "Wavevectors q are in the reciprocal axes of the conventional cell.", "The remaining notes are on the crystal's structure and ground state.", "r²SCAN+U can choose the wrong magnetic order, or give one to a crystal that really has none.", "With a U, an order of the d orbitals can distort a crystal far more than it really does."], "caution": "Some of these results are doubtful; see the notes after them.", "structure": {"cell": {"a": 7.76, "b": 7.782, "c": 7.985}, "sites": [["Sr", "2a", 0, 0, 0], ["La", "2b", 0, 0.5, 0], ["La", "2c", 0.5, 0, 0.5], ["La", "2d", 0, 0, 0.5], ["Co", "4k", 0.25, 0.25, 0.2494], ["Ti", "4k", 0.25, 0.25, 0.7527], ["O", "4k", 0.25, 0.25, 0.5052], ["O", "4k", 0.25, 0.25, 0.9937], ["O", "8l", 0.0039, 0.2046, 0.7426], ["O", "8l", 0.1984, 0.4954, 0.7488]], "relaxed_in": "r²SCAN+U (U = 2.3 eV on Co and 1.4 eV on Ti)", "starting_structure": "a calculated one from the Materials Project"}, "values": {"conductivity_W_per_m_K": null}, "ground_state": {"method": "r²SCAN+U", "program": "our DFT code", "energy_above_hull_meV_per_atom": 44, "magnetic_order": "antiferromagnetic", "kind_of_order_is_decided_in_this_method": false}, "notes_on_the_results": {"notes": ["Those differ slightly, which adds to the error of any difference between the runs, and can by itself fail a check.", "No conductivity was calculated, since the Boltzmann equation needs every phonon to be real.", "The imaginary modes weren't calculated again with more k-points, although too few can make one where the bands are steep.", "There are imaginary modes at 6 of the 6 wavevectors that were calculated. The lowest calculated mode is 735i cm⁻¹ at q = (1/2, 1/2, 1/2). It has 82% of its kinetic energy on O and 17% on Ti. O moves furthest. So the crystal, as calculated, would distort at 0 K. But the noise in the force constants is put at 0.42 eV/Å², far above the usual. With a Hubbard U that can mean that the slightest shifts rearrange the electrons, so that the forces aren't proportional to them. The size of that frequency then means little.", "With a Hubbard U, so large an imaginary mode, beside unusually noisy force constants, probably means that the electrons' calculated state is itself unstable, or nearly so, to an order of charges or orbitals that its cell or symmetry leaves out. It then doesn't show that the real crystal distorts. So none of its frequencies counts as a value.", "Its d or f orbitals are ordered, and how its modes split depends on which of their states the search found.", "The remaining notes are on the crystal's structure and ground state.", "The crystal's relaxation began in space group P-4m2 with 20 atoms in the primitive cell, and didn't keep that symmetry.", "The ground state's Fermi level lies about 0.2 eV below a gap of about 1.5 eV, with 2 holes between them for every 40 atoms. A functional without exact exchange, or a high symmetry, can spread out a carrier that the real crystal traps.", "The crystal comes out as a metal with its U, which suits insulators: a U favours moments, and an order of charges or orbitals that would open a gap can be missed."]}, "run_times": {"this_property": ["Our DFT code, r²SCAN+U single point, 134 runs (spin-polarised): from 88 s (40 atoms, 128 k-points) to 40 min (80 atoms, 64 k-points) on 16 vCPUs, summing to 29 h.", "Our DFT code, r²SCAN+U single point, 15 runs (80 atoms, 64 k-points, spin-polarised): 10 to 31 min each on 32 vCPUs, summing to 4.3 h.", "Our DFT code, r²SCAN+U single point, with its SCF unconverged, 3 runs (80 atoms, 64 k-points, spin-polarised): 32 to 69 min each on 32 vCPUs (Intel Xeon), summing to 2.7 h.", "Our DFT code, r²SCAN+U single point, 2 runs (80 atoms, 64 k-points, spin-polarised): 2.1 to 4.1 h each on 32 vCPUs (Intel Xeon).", "phonopy, phonon spectrum and thermal properties from given force constants (20 atoms): 2 s on 4 vCPUs (AMD EPYC).", "phonopy, phonon density of states from given force constants (20 atoms): 1 s on 4 vCPUs (AMD EPYC).", "Together these used 893 vCPU-hours."]}}